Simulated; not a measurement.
{"formula": "Cu3P4S3Br3", "space_group": "Pnma", "property": "point defect", "of": {"defect": "Te on Br's site", "site": ["Br", "8d", 0.1959, 0.0488, 0.836]}, "method": {"name": "HSE06 supercell at one k-point, with the atoms held where r²SCAN left them after a search in PBEsol, and corrected for its size", "program": "VASP 6.6.1, with our DFT code for the band gap and the permittivities, and pydefect 0.10.1 for the correction"}, "notes": ["Charges from +1 to −1 were calculated, in a supercell of 104 atoms whose images lie 11.9 Å apart. There, at one mean-value k-point, away from Γ, VASP relaxed nine defect structures with PBEsol, and then, with r²SCAN, the best at each charge that the defect held. A relaxation stops, often at its first step in the second functional, once it is predicted to gain under 4 meV more in the first or 8 meV in the second, and that gain is counted. One that runs out of steps may have up to 50 meV left. The size correction (after Kumagai and Oba) uses a static permittivity of 5.8 to 7.4 by axis. Of two sites it is on the one that is lowest at a charge of −1, by 0.10 eV in PBEsol. Its other charges were started only there, and on another site its levels may differ.", "Only the nearest neighbours are listed, so longer bonds may be left out.", "The remaining notes are on the crystal's structure and ground state.", "r²SCAN binds monovalent Cu in halides too weakly against divalent Cu and the metal, by 0.3 to 0.5 eV for each Cu atom in our tests against measurement. So it makes the real CuCl, CuBr and CuI unstable, and halides with less Cu too stable.", "r²SCAN puts Cu's and Ag's filled d levels too high, so such a compound's gap is typically 0.6 to 1.1 eV too narrow, and can close."], "caution": "Some of these results are doubtful; see the notes after them.", "structure": {"cell": {"a": 18.899, "b": 9.852, "c": 6.611}, "sites": [["Cu", "4c", 0.1335, 0.25, -0.0224], ["Cu", "8d", 0.1843, 0.0172, 0.4688], ["P", "4c", 0.0232, 0.25, 0.8982], ["P", "4c", 0.3508, 0.25, 0.5622], ["P", "8d", 0.1147, 0.6345, 0.3373], ["S", "4c", 0.4415, 0.25, 0.3818], ["S", "8d", 0.0086, 0.5856, 0.2837], ["Br", "4c", 0.1566, 0.25, 0.3414], ["Br", "8d", 0.1959, 0.0488, 0.836]], "relaxed_in": "r²SCAN", "starting_structure": "a calculated one from the Materials Project"}, "values": {"host_band_gap_eV": 2.71, "stable_charges": [0, -1], "transition_levels": [{"charges": "0/-1", "above_valence_band_eV": 1.37, "below_conduction_band_eV": 1.34}]}, "ground_state": {"method": "r²SCAN", "program": "our DFT code", "energy_above_hull_meV_per_atom": 14, "magnetic_order": "none"}, "notes_on_the_results": {"notes": ["VASP then ran HSE06 on three of the defect's structures and on the perfect cell, with the atoms held. Those are the states that were stable in r²SCAN or might become so, and the hybrid hasn't tested any other charge. The valence-band top is the perfect cell's highest level, moved by r²SCAN's step from its k-point to the true top, and the gap of 2.7 eV is HSE06's by our DFT code.", "As the Fermi level rises through the gap, the defect's charge goes from 0 to −1. (0/−1) lies 1.37 eV above the valence-band top and 1.34 eV below the conduction-band bottom. No positive state was found to be stable in the gap (though the crossing (+1/0) lies only 0.05 eV inside the valence band).", "Counting from the valence-band top, the study from r²SCAN's energies, in the same gap, has (+1/0) at 0.39 eV; (0/−1) at 1.41 eV.", "At a charge of −1, it has 3 Cu at 2.50 Å and 1 P at 3.02 Å, where Br had 3 Cu at 2.46 to 2.51 Å. At a charge of 0, with one unpaired electron and 56% of the atoms' spin on one Te, it has 3 Cu at 2.46 to 2.50 Å, where Br had 3 Cu at 2.46 to 2.51 Å.", "HSE06 often makes so wide a gap too narrow, by a few tenths of an eV or, in the widest, by over 2 eV, so levels may lie further from one edge or both than is given, and one just inside the true gap may be missed."], "on_the_method": {"known_error": "Only two deep acceptors' levels were checked, which were 0.06 and 0.13 eV deeper than measured."}}, "run_times": {"this_property": ["Our DFT code, r²SCAN single point (52 atoms, 8 k-points): 27 s on 4 vCPUs (AMD EPYC).", "Our DFT code, HSE06 single point with band energies (52 atoms, 4 k-points, bands at 1 k-point): 3.5 min on 32 vCPUs (AMD EPYC).", "Our DFT code, r²SCAN single point with band energies (52 atoms, 30 k-points, bands at 4 k-points): 26 s on 16 vCPUs (AMD EPYC).", "Our DFT code, r²SCAN DFPT Γ-point phonons, permittivity and Born charges with their ground state (52 atoms, 12 k-points, further k-points of its own for the field's response): 5.8 min on 16 vCPUs (AMD EPYC).", "pydefect, finite-size charge corrections, 11 runs: 2 to 3 s each on 4 vCPUs, summing to 23 s.", "Its runs, timed or not, include those on the perfect crystal, and the semilocal search for the defect's structures."]}}